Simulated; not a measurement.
{"formula": "Ag2CrTe4", "space_group": "Imma", "property": "surface energy and work function", "of": {"face": "(1 0 1)", "termination": "half a plane of Cr, with Ag at 0.88 Å beneath it as cut"}, "method": {"name": "r²SCAN+rVV10 on a slab", "program": "dft", "known_error": "In our r²SCAN tests on four faces of Fe and Ni, work functions were 0.25 to 1.0 eV too low, and Fe's mean surface energy matched measurement; other magnets' are untested."}, "notes": ["The slab was started in the crystal's magnetic order, and no other was tried at the face.", "The surface stress is rough: in our test on one face of a metal, it went from 0.8 to 1.9 N/m with the mesh and the thickness.", "The moments are sizes, for each element's outermost atoms, however deep those lie. Each is within a sphere whose radius is about 0.4 of its atom's shortest bond, so a change in that bond at the face changes the value by that alone.", "The cut leaves half of one plane on each side, and a face that ends in a whole plane can have very different values.", "The cut breaks 5.1 Cr–Te (2.70 to 2.71 Å) and 3.4 Ag–Te (2.72 Å) bonds per nm², for the two new faces together.", "The slab is bare and stoichiometric. A learned potential (PET-OMat) chose its cut and starting positions, from which r²SCAN+rVV10 relaxed it, with its middle held. A reconstruction may have been missed, and no other thickness was tried.", "The values leave out spin–orbit coupling.", "The remaining notes are on the crystal's structure and ground state.", "r²SCAN+rVV10 can give a metal moments that are too large, or that the real one lacks, and can choose the wrong order."], "caution": "Some of these results are doubtful; see the notes after them.", "structure": {"cell": {"a": 7.98, "b": 8.409, "c": 11.462}, "sites": [["Ag", "4a", 0, 0, 0], ["Ag", "4e", 0, 0.25, 0.6349], ["Cr", "4c", 0.25, 0.25, 0.25], ["Te", "8h", 0, 0.0321, 0.2496], ["Te", "8i", 0.2353, 0.25, 0.0151]], "relaxed_in": "r²SCAN+rVV10", "starting_structure": "a calculated one from the Alexandria database", "slab": {"atoms": 56, "thickness_A": 13.1, "surface_cell": {"a": 8.41, "b": 13.97, "gamma": 90.0}}}, "values": {"surface_energy_J_per_m2": 0.54, "work_function_eV": 5.19, "tensile_surface_stress_averaged_over_directions_N_per_m": 0.1, "outer_atoms_move_out_from_slab_middle_A": {"Cr": -2.17}, "moment_within_spheres_of_topmost_atoms_μB": {"Cr": 2.35}, "their_moment_within_spheres_in_the_crystal_μB": {"Cr": 2.99}}, "ground_state": {"method": "r²SCAN+rVV10", "program": "dft", "energy_above_hull_meV_per_atom": 80, "magnetic_order": "antiferromagnetic"}, "notes_on_the_results": {"notes": ["Relaxing forms new Cr–Te bonds of 2.55 Å in place of severed ones.", "It moves Cr atoms by up to 2.2 Å, so the values are of a face that has rearranged, and may no longer end as it was cut.", "Another cut of this face, which the learned potential puts about as low or lower, wasn't calculated to the end or failed a check."]}, "run_times": {"this_property": ["The learned potential PET-OMat, first guess at the structure, which DFT may not use (28 atoms): 8 s on 4 vCPUs (AMD EPYC).", "The learned potential PET-OMat, screening and relaxations of candidate slabs, 3 runs (at most 96 atoms): from 87 s (1 face) to 5.6 min (10 faces) on 16 vCPUs (Intel Xeon), summing to 10 min.", "r²SCAN+rVV10 relaxation in a fixed cell, 4 runs (56 atoms, spin-polarised, cell with vacuum): from 7.9 min (15 k-points, 7 steps) to 19 min (15 k-points, 8 steps) on 16 vCPUs (Intel Xeon), summing to 48 min.", "r²SCAN+rVV10 single point, 7 runs (spin-polarised): from 1.8 min (28 atoms, 280 k-points) to 19 min (56 atoms, 35 k-points, cell with vacuum) on 16 vCPUs (Intel Xeon), summing to 48 min.", "Together these used 28 vCPU-hours.", "These runs were for 4 cuts of its faces together."]}}